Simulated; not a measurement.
{"formula": "Mg8Zn2In", "space_group": "Immm", "property": "Bader charges", "method": {"name": "r²SCAN, with Bader's analysis of the density", "program": "our DFT code", "known_error": "In our tests on over 100 crystals, our DFT code's and VASP's mean charges of an element differed by 0.01 e in the median, and by about 0.3 e at most, in perchlorates, where our DFT code's match a calculation with all the electrons."}, "notes": ["Sites are numbered by element in the order of the structure's list, and are given only where an element's atoms differ by 0.05 e or more.", "A Bader charge is not an oxidation state: in a salt it's usually smaller, and in an alloy it also counts how the atoms share the space.", "Our own script averages the atoms' charges, and gives any maximum of the density on a bond between two like atoms of a non-metal or metalloid to those atoms.", "Electrons between the atoms, as in an electride, count as an atom's unless the density has a maximum there."], "structure": {"cell": {"a": 4.549, "b": 7.319, "c": 13.775}, "sites": [["Mg", "4g", 0, 0.2994, 0], ["Mg", "4i", 0, 0, 0.1569], ["Mg", "8l", 0, 0.2202, 0.3371], ["Zn", "4j", 0.5, 0, 0.3156], ["In", "2b", 0, 0.5, 0.5]], "relaxed_in": "r²SCAN", "starting_structure": "a calculated one from the Alexandria database"}, "values": {"mean_charges_e": {"Mg": 1.32, "Zn": -3.4, "In": -3.77}, "charges_of_unlike_sites_e": {"Mg1": 1.28, "Mg2": 1.24, "Mg3": 1.38}, "mean_basin_volumes_Å3": {"Mg": 9.1, "Zn": 48.7, "In": 59.0}}, "ground_state": {"method": "r²SCAN", "program": "our DFT code", "energy_above_hull_meV_per_atom": 32, "magnetic_order": "none"}, "run_times": {"this_property": ["Our DFT code, r²SCAN single point with Bader charges (11 atoms, 432 k-points): 15 s on 16 vCPUs (AMD EPYC)."]}}